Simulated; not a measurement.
{"formula": "Cs3K2TcO6", "space_group": "C2/m", "property": "effective masses", "method": {"name": "r²SCAN without spin–orbit coupling or phonons, as the bare bands' conductivity masses, averaged over each edge's carriers at 300 K", "program": "The DFT code and BoltzTraP2 26.3.1", "known_error": "We have no test on bands as narrow as its holes', whose masses depend strongly on the functional, and whose real carriers often hop as small polarons, while in our tests the electrons' masses of 12 semiconductors were 8% off HSE06's."}, "notes": ["A carrier's mass is the harmonic mean over directions.", "The distance to the next band is the least at one k-point, among the states within 0.1 eV of the edge.", "Coordinates of k are in the reciprocal axes of the conventional cell.", "The remaining notes are on the crystal's structure and ground state.", "The gap in r²SCAN is typically 20 to 30% too narrow, by our tests."], "values": {"electron_mass_mₑ": 1.6, "electron_masses_by_direction_mₑ": {"at 12° from the normal to the ab plane": 1.2, "at 12° from a": 1.7, "along b": 1.9}, "electron_density_of_states_mass_mₑ": 1.9, "effective_density_of_conduction_states_at_300_K_per_cm3": 6.6e+19, "conduction_bottom_at": "zone-boundary point k = (0, 1, 0)", "distance_to_the_next_conduction_band_eV": 0.18, "hole_mass_mₑ": 6.0, "hole_masses_by_direction_mₑ": {"at 4° from [101]": 2.5, "at 6° from [10−1]": 13, "along b": 37}, "hole_density_of_states_mass_mₑ": 16, "effective_density_of_valence_states_at_300_K_per_cm3": 1.7e+21, "valence_top_at": "near k = (0.31, 0.58, 0.23)", "distance_to_the_next_valence_band_eV": 0.0}, "structure": {"cell": {"a": 6.496, "b": 11.266, "c": 6.667, "beta": 108.09}, "sites": [["Cs", "2a", 0, 0, 0], ["Cs", "4g", 0, 0.3304, 0], ["K", "4h", 0, 0.1665, 0.5], ["Tc", "2d", 0, 0.5, 0.5], ["O", "4i", 0.3198, 0, 0.6787], ["O", "8j", 0.177, 0.3807, 0.6691]], "relaxed_in": "r²SCAN", "starting_structure": "a calculated one from the Alexandria database"}, "ground_state": {"method": "r²SCAN", "program": "dft", "energy_above_hull_meV_per_atom": 26, "magnetic_order": "none"}, "run_times": {"this_property": ["r²SCAN single point with band energies, 5 runs (12 atoms, 36 k-points): from 9 s (bands at 77 k-points) to 22 s (bands at 320 k-points) on 16 vCPUs (Intel Xeon), summing to 75 s.", "r²SCAN single point with band energies (12 atoms, 36 k-points, bands at 1 k-point): 7 s on 4 vCPUs (Intel Xeon).", "BoltzTraP2, band interpolation and Boltzmann transport (12 atoms, 8 bands, 609 irreducible k-points): 14 s on 4 vCPUs (AMD EPYC).", "Together these used 21 vCPU-minutes."]}}